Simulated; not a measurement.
{"formula": "MgZn3Se4", "space_group": "P-43m", "property": "Bader charges", "method": {"name": "r²SCAN, with Bader's analysis of the density", "program": "our DFT code", "known_error": "In our tests on over 100 crystals, our DFT code's and VASP's mean charges of an element differed by 0.01 e in the median, and by about 0.3 e at most, in perchlorates, where our DFT code's match a calculation with all the electrons."}, "notes": ["A Bader charge is not an oxidation state: in a salt it's usually smaller, and in an alloy it also counts how the atoms share the space.", "Our own script averages the atoms' charges, and gives any maximum of the density on a bond between two like atoms of a non-metal or metalloid to those atoms.", "The remaining notes are on the crystal's structure and ground state.", "The gap in r²SCAN is typically 20 to 30% too narrow, by our tests."], "structure": {"cell": {"a": 5.738}, "sites": [["Mg", "1a", 0, 0, 0], ["Zn", "3c", 0, 0.5, 0.5], ["Se", "4e", 0.2562, 0.2562, 0.2562]], "relaxed_in": "r²SCAN", "starting_structure": "an ordered model of a disordered alloy, made by putting other elements into a structure from the Materials Project or the Crystallography Open Database and relaxing it with the learned potential PET-OMat"}, "values": {"mean_charges_e": {"Mg": 1.64, "Zn": 0.84, "Se": -1.04}, "mean_basin_volumes_Å3": {"Mg": 6.7, "Zn": 14.8, "Se": 34.4}}, "ground_state": {"method": "r²SCAN", "program": "our DFT code", "energy_above_hull_meV_per_atom": 14, "magnetic_order": "none"}, "run_times": {"this_property": ["Our DFT code, r²SCAN single point with Bader charges (8 atoms, 256 k-points): 11 s on 4 vCPUs (AMD EPYC)."]}}